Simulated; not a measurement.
{"material": "amorphous Si₆₄H₂₅C₁₁ at 2.160 g/cm³", "nominal_atomic_percent": {"C": 11.0, "H": 25.0, "Si": 64.0}, "how_its_cells_were_made": "Learned potentials (NEPs) cooled 6 melts of about 120 atoms (starting temperature 2600 to 3300 K) at 5.7 to 27 K/ps, at the stated density. Of several coolings of each, the amorphous one of lowest energy was annealed by the learned potential PET-MAD. The amorphous ones were 5 from NEP89 and 1 from the NEP fitted to PBEsol. VASP, in r²SCAN+rVV10 without spin, then relaxed each glass's atoms at 0 K. Springs hindered gas molecules from forming while it was hot, and where there is Si they also hinder any O from bonding to C or H. The density is an input. So fast a quench leaves far more dangling bonds than a real film has, and the composition may really crystallise or unmix.", "caution": "Some of these results are doubtful; see the notes after them.", "remarks": ["Some of these results are doubtful; see the notes after them."], "cell": "Number 4 of 6. One cell's values scatter about the glass's.", "atoms_in_the_cell": {"C": 14, "H": 30, "Si": 78}, "structure": {"method": "A learned potential's quench, last relaxed in r²SCAN+rVV10 by our DFT code.", "cubic_cell_side_angstrom": 12.246, "positions_angstrom": {"C": [[0.18, 9.31, 11.72], [0.59, 12.05, 0.71], [2.34, 10.93, 10.6], [1.78, 0.06, 7.32], [3.33, 7.58, 3.68], [0.58, 0.29, 6.34], [1.75, 10.25, 5.14], [2.89, 7.75, 7.37], [1.34, 7.89, 1.24], [4.23, 0.23, 7.97], [0.94, 9.11, 0.74], [11.73, 10.11, 3.11], [11.05, 10.86, 4.31], [3.14, 0.57, 6.97]], "H": [[2.39, 7.35, 4.19], [1.81, 11.27, 7.67], [3.33, 6.19, 1.35], [11.91, 10.0, 6.89], [3.88, 7.41, 7.04], [2.26, 11.04, 4.6], [3.78, 4.55, 2.89], [2.86, 11.85, 10.36], [2.33, 8.01, 6.48], [4.14, 9.16, 5.96], [4.28, 11.4, 8.14], [0.37, 8.11, 5.66], [4.07, 0.72, 8.93], [3.09, 1.65, 6.8], [3.42, 0.13, 6.0], [2.93, 10.38, 11.35], [2.32, 10.31, 9.7], [3.02, 8.64, 7.98], [1.75, 9.36, 4.52], [0.55, 6.62, 8.1], [2.35, 10.03, 6.03], [0.02, 9.24, 3.52], [5.42, 4.11, 4.7], [5.21, 0.55, 7.59], [2.24, 10.74, 2.55], [4.07, 6.83, 3.98], [0.73, 8.81, 9.1], [2.25, 1.56, 10.18], [3.66, 8.56, 4.02], [7.02, 12.05, 10.5]], "Si": [[5.44, 2.86, 5.53], [0.61, 8.03, 10.37], [10.38, 9.2, 2.13], [10.92, 7.09, 3.06], [4.51, 3.98, 7.5], [12.0, 6.84, 5.19], [6.0, 7.65, 8.98], [7.93, 4.14, 11.97], [10.88, 3.74, 6.9], [2.45, 6.51, 10.56], [6.97, 7.71, 1.63], [5.46, 5.13, 11.39], [5.51, 1.97, 1.92], [9.07, 5.76, 3.38], [1.91, 4.35, 11.5], [4.64, 7.31, 10.91], [4.57, 1.24, 4.03], [10.93, 0.4, 3.69], [6.98, 3.22, 9.99], [10.59, 9.0, 12.1], [6.15, 4.19, 1.32], [0.46, 3.25, 8.22], [9.81, 10.44, 8.56], [7.66, 2.09, 5.55], [7.72, 12.02, 5.66], [0.35, 0.97, 8.09], [9.0, 1.82, 3.72], [9.23, 10.35, 4.84], [2.04, 1.02, 1.04], [10.17, 3.72, 3.21], [10.49, 6.68, 12.23], [11.23, 0.61, 1.38], [0.91, 10.62, 1.89], [4.26, 0.65, 0.37], [0.5, 1.35, 4.8], [3.08, 7.58, 1.84], [4.92, 8.57, 0.65], [12.18, 4.13, 10.3], [6.73, 5.87, 3.01], [6.0, 5.84, 7.39], [9.81, 1.21, 10.58], [7.51, 11.1, 11.55], [1.0, 4.34, 1.36], [0.11, 6.45, 1.35], [6.36, 6.93, 5.25], [11.82, 3.46, 4.84], [2.02, 6.37, 8.25], [7.81, 11.54, 7.95], [8.99, 8.98, 6.74], [5.53, 10.84, 0.53], [11.3, 3.02, 1.29], [7.86, 4.67, 8.35], [2.23, 4.38, 7.11], [5.56, 9.27, 5.61], [11.33, 6.25, 10.17], [8.69, 6.86, 5.46], [8.94, 9.59, 10.55], [7.68, 1.09, 1.96], [9.49, 6.31, 8.82], [8.11, 1.36, 9.05], [2.41, 4.04, 3.19], [8.22, 9.45, 2.83], [8.84, 2.81, 7.36], [10.29, 3.32, 11.46], [2.34, 1.67, 3.36], [3.07, 2.28, 11.21], [10.38, 6.0, 6.72], [1.29, 5.0, 5.02], [0.08, 10.86, 5.73], [9.1, 0.27, 0.32], [11.36, 11.97, 9.59], [6.82, 11.23, 2.44], [4.71, 3.49, 9.86], [8.02, 7.55, 10.08], [8.16, 6.5, 12.16], [5.78, 11.38, 4.49], [6.74, 9.47, 7.61], [0.59, 11.12, 11.26]]}}, "density": {"method": "It's an input.", "g_per_cm3": 2.16}, "pressure": {"method": "The static pressure at that density, in r²SCAN+rVV10 by our DFT code.", "known_error": "It was within 1.5 GPa of VASP's in 19 films. It depends on the quench, and isn't a prediction of a deposited film's stress.", "gpa": 1.4}, "thermal_conductivity": {"method": "Calculated by the harmonic theory of Allen and Feldman, in r²SCAN+rVV10 without spin, by our plane-wave PAW DFT code. That relaxed the cell's atoms again at its volume, to 0.003 eV/Å, and found its force constants by perturbation theory, at 500 eV and the k-point (¼, ¼, ¼). They were interpolated to 4×4×4 wavevectors. The long-ranged forces of the Born charges are left out in this cell, where the filled and empty levels at that k-point, which may be a defect's, lie within 0.5 eV, and the levels there are smeared by 0.05 eV. A mode's diffusivity sums its couplings to the others by the heat flux, and we gave that sum's delta function a Gaussian's standard deviation of 1.1 meV, which is four spacings of the lower half of the modes. The modes have Bose–Einstein statistics, and the structure is frozen at every temperature. Anharmonicity, the long free paths of sound waves, any electrons' heat and a film's interfaces are left out.", "known_error": "It failed its check, and can read far too low. For 17 films of silicon nitride, silicon and carbon at room temperature, it gave a median 0.7 of the measured value, and 0.4 to 1.0 for eight in ten. It told them apart no better than one constant does. Hydrogenated silicon came out at a third of the measured value, and a bulk diamond-like carbon at under a tenth. Three carbon films read 0.8 to 1.5 at room temperature, and 0.4 to 0.9 at 100 K.", "cautions": ["Some of these results are doubtful; see the notes after them."], "at_300_k_w_per_m_k": 0.635, "along_x_y_and_z_at_300_k_w_per_m_k": [0.554, 0.666, 0.685], "by_temperature_w_per_m_k": {"100 K": 0.388, "150 K": 0.504, "200 K": 0.57, "250 K": 0.61, "300 K": 0.635, "400 K": 0.663, "500 K": 0.677, "600 K": 0.686}, "notes_on_the_results": {"cautions": ["In this cell, halving or doubling the Gaussian changes the value at 100 K by 13%."]}}, "notes_on_the_results": {"caution": ["Some or all of this glass's cells have partly unmixed, into domains about as wide as a cell. So the values can depend on the cell's size, and needn't be a uniform glass's."], "remarks": ["The cells together hold free molecules, which a real film might lose: 1 CH4."]}, "run_times": ["r²SCAN+rVV10 relaxation, perturbation theory and Allen–Feldman sums in our DFT code (122 atoms): 1,528 s on 16 vCPUs (AMD EPYC)."]}